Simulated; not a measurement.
{"formula": "Pt2Al", "space_group": "Pnma", "property": "orbital make-up of the electronic states", "method": {"name": "r²SCAN, with Löwdin's projections of the states", "program": "our DFT code", "known_error": "In our tests on 61 crystals, our DFT code and VASP agreed within 0.05 eV on a centre and 1 point on a share nine times in ten, but another choice of orbitals often changes a share by 10 to 60% of itself, and typically moves a centre by 0.1 eV, or by 0.3 for an early metal's d and 0.7 for a metal's p."}, "notes": ["Our DFT code projects the states on free atoms' orbitals, made orthogonal by Löwdin's method, and our own script averages over energy, so counts and shares are approximate.", "A shell's centre is the mean energy of the middle 80% of its filled states, over all its element's atoms, and its marks are the means around their 10% and 90% points. Its count includes its share of the bonds, so a formally empty shell has one too.", "Energies are from the Fermi level, and states are counted down to −12 eV, or −17 for Al 3p. A shell may have gaps between its marks, so its centre is a mean and needn't be a level. Weight in a distant band can pull a mark far out, and the centre too.", "Densities of states are of both spins, and are converged to about 5%, except beside narrow peaks and in dips. Those at the Fermi level are averaged over about 0.1 eV, so beside a steep edge they take in its tail.", "The rest of the states lies in shells that aren't named, such as most elements' outer s, or in no orbital, as between the atoms. Most metals' empty p shells aren't projected on, so their neighbours' counts and shares take in part of that weight.", "These states are calculated without spin–orbit coupling, which would split Pt 5d."], "values": {"filled_shells": {"Pt 5d": {"electrons_per_atom": 9.1, "centre_eV": -3.7, "lower_mark_eV": -6.2, "upper_mark_eV": -1.4}, "Al 3p": {"electrons_per_atom": 2.2, "centre_eV": -4.89, "lower_mark_eV": -8.2, "upper_mark_eV": -1.3}}, "states_at_the_fermi_level_per_eV_per_atom": 0.36, "mean_states_per_eV_per_atom_in_ranges_from_the_fermi_level": {"−1.5 to 0 eV": 0.52, "−0.3 to 0 eV": 0.35, "0 to 0.3 eV": 0.34, "0 to 1.5 eV": 0.28}, "shares_at_the_fermi_level_percent": {"Pt 5d": 61, "Al 3p": 22, "the rest": 18}, "states_at_the_fermi_level_per_eV_per_atom_of_its_element": {"Pt 5d": 0.33, "Al 3p": 0.23}}, "structure": {"cell": {"a": 5.419, "b": 4.07, "c": 7.94}, "sites": [["Pt", "4c", 0.0455, 0.25, 0.2092], ["Pt", "4c", 0.1594, 0.25, 0.5684], ["Al", "4c", 0.1893, 0.25, 0.8962]], "relaxed_in": "r²SCAN", "starting_structure": "a calculated one from the Materials Project"}, "ground_state": {"method": "r²SCAN", "program": "our DFT code", "energy_above_hull_meV_per_atom": 0, "magnetic_order": "none"}, "notes_on_the_results": {"notes": ["Within 1.5 eV of the Fermi level the density of states, per eV and atom and averaged over about 0.1 eV, is highest (0.88) at the lower end of that range. Within 1.5 eV of the Fermi level it is lowest (0.16) at +0.70 eV."]}, "run_times": {"this_property": ["Our DFT code, r²SCAN single point with density of states (12 atoms, 315 k-points, 1,728-point k-mesh for the density of states): 40 s on 16 vCPUs (AMD EPYC)."]}}